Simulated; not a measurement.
{"formula": "Mg2SiO4", "space_group": "P-3m1", "property": "point defect", "of": {"defect": "F on O's site", "site": ["O", "6i", 0.1884, 0.8116, 0.2232]}, "method": {"name": "r²SCAN supercell at one k-point, searched from several starting structures in PBEsol, corrected for its size, and set against HSE06's band edges", "program": "VASP 6.6.1, with our DFT code for the band edges and the permittivity, and pydefect 0.10.1 for the correction", "known_error": "Twenty donors' levels were 0.15 eV from measured ones on average, but the seven deeper than 0.1 eV were 0.4 off and the worst 1.4; formation energies were 0.5 eV off for Schottky and Frenkel pairs, nearly all in halides, and a like calculation of neutral oxygen vacancies was 0.8 eV off."}, "notes": ["Charges from +1 to −1 were calculated, in a supercell of 84 atoms whose images lie 9.6 Å apart. There, at one mean-value k-point, away from Γ, VASP relaxed twelve defect structures with PBEsol, and then, with r²SCAN, the best at each charge that the defect held. A relaxation stops, often at its first step in the second functional, once it is predicted to gain under 4 meV more in the first or 8 meV in the second, and that gain is counted. One that runs out of steps may have up to 50 meV left. The size correction (after Kumagai and Oba) uses a static permittivity of 6.7 to 7.9 by axis. Of two sites it is on the one that is lowest at a charge of +1, by 0.76 eV in PBEsol. Its other charges were started only there, and on another site its levels may differ.", "The remaining notes are on the crystal's structure and ground state.", "A real form can lie above another if it is made at high pressure or temperature. DFT can also misrank two forms, as r²SCAN puts rutile above anatase, and hcp Co above bcc.", "The gap in r²SCAN is typically 20 to 30% too narrow, by our tests."], "caution": "Some of these results are doubtful; see the notes after them.", "values": {"host_band_gap_eV": 6.67, "stable_charges": [1, -1], "transition_levels": [{"charges": "+1/-1", "above_valence_band_eV": 5.19, "below_conduction_band_eV": 1.48}], "formation_energy_with_fermi_level_at_valence_band_top_eV": {"+1": -2.65, "0": 2.65, "-1": 7.72}, "formation_energy_with_fermi_level_in_mid_gap_eV": 0.68, "growth_for_these_energies": {"favours_the_defect": "most", "chemical_potentials_from_elements_at_0_K_eV": {"F": -5.37, "O": -4.66}, "in_equilibrium_with": ["the phases into which the crystal would decompose, in its place", "elemental Si", "solid Mg₁₄Si₅O₂₄", "solid MgSiO₃ from the Materials Project", "solid Mg₅Si₂O₈F₂ from the Materials Project"]}, "capture_of_a_carrier": {"charge_before": -1, "captures": "hole", "zero_phonon_line_eV": 5.07, "relaxation_energy_eV": null, "mean_phonon_energy_meV": null, "huang_rhys_factor": null, "classical_barrier_to_nonradiative_capture_eV": null, "emission_peak_if_radiative_eV": null, "emission_width_at_300_K_eV": null}}, "structure": {"cell": {"a": 5.939, "c": 4.777}, "sites": [["Mg", "1a", 0, 0, 0], ["Mg", "3f", 0.5, 0, 0.5], ["Si", "2d", "1/3", "2/3", 0.073], ["O", "2d", "1/3", "2/3", 0.735], ["O", "6i", 0.1884, 0.8116, 0.2232]], "relaxed_in": "r²SCAN", "starting_structure": "a calculated one from the Materials Project"}, "ground_state": {"method": "r²SCAN", "program": "our DFT code", "energy_above_hull_meV_per_atom": 66, "magnetic_order": "none"}, "notes_on_the_results": {"notes": ["Aligned by the mean electrostatic potential, HSE06's valence-band top lies 0.87 eV below r²SCAN's, and its conduction-band bottom 0.18 eV above r²SCAN's, whose gap is 5.62 eV with the supercell's settings. Unless it is said below, a deep level stays put while those edges move, so its depth changes by that edge's shift.", "The level (+1/−1) takes more than one electron at once (negative U), and there the charge 0 lies 0.12 eV higher.", "At a charge of +1, it has 1 Si at 1.75 Å and 2 Mg at 2.22 Å, where O had 1 Si at 1.65 Å and 3 Mg at 2.09 to 2.21 Å (of which 1 Mg is now 2.49 Å away). At a charge of −1, it has 3 Mg at 2.01 to 2.17 Å, where O had 1 Si at 1.65 Å and 3 Mg at 2.09 to 2.21 Å (of which 1 Si is now 3.11 Å away), and lies 0.6 Å off the site, and one Si atom has moved 0.9 Å away from the defect's site.", "Lower forms of this crystal don't count as competing phases. So where a listed phase is only such a form with defects in it, as judged by its atoms' distances to their neighbours, its energy is raised by this crystal's height above that form. These energies put the crystal 38 meV per atom above its competing phases of other formulas, so it is taken as level with them, which narrows the chemical potentials' range or fixes them.", "At a charge of −1 the defect can capture a hole from the valence-band top, which frees 5.07 eV. The energy that the atoms then give to phonons is too sensitive to the small forces that were left on the initial structure, so it isn't given, and nor is what follows from it. Any error in HSE06's gap passes into these energies. This capture is at the level (0/−1), 5.07 eV above the valence-band top and 1.60 eV below the conduction-band bottom. That isn't among the levels above, since the state at a charge of 0 misses being stable by 0.12 eV where it comes nearest. In that state, with one unpaired electron and 61% of the atoms' spin on one Si and two O, it has 3 Mg at 2.01 to 2.14 Å, where O had 1 Si at 1.65 Å and 3 Mg at 2.09 to 2.21 Å (of which 1 Si is now 2.96 Å away), and lies 0.5 Å off the site, and one Si atom has moved 0.8 Å away from the defect's site. The hole is taken from its band's edge, though by this method it first traps itself in this crystal, by 0.86 eV, which would lower the zero-phonon line by as much.", "F₂ and O₂ are taken as no richer than at 1000 K and 1 bar, and all else is at 0 K. With the Fermi level less than 2.65 eV above the valence-band top its energy is below zero, so it would form until it had pushed the Fermi level back.", "Only the nearest neighbours are listed, so longer bonds may be left out. HSE06 often makes so wide a gap too narrow, by a few tenths of an eV or, in the widest, by over 2 eV, so levels may lie further from one edge or both than is given, and one just inside the true gap may be missed. The edges' error also passes into the formation energies of charged states, and of those with a shallow or localised carrier.", "The remaining notes are on the crystal's structure and ground state.", "The crystal lies 66 meV per atom above another structure of this formula, a measured one (COD 9014297) in space group Pnma."]}, "run_times": {"this_property": ["Our DFT code, r²SCAN single point (14 atoms, 80 k-points): 6 s on 4 vCPUs (AMD EPYC).", "Our DFT code, HSE06 single point (14 atoms, 48 k-points): 13 s on 16 vCPUs (AMD EPYC).", "Our DFT code, r²SCAN single point with band energies (14 atoms, 150 k-points, bands at 4 k-points): 9 s on 4 vCPUs (AMD EPYC).", "Our DFT code, r²SCAN DFPT Γ-point phonons, permittivity and Born charges with their ground state (14 atoms, 80 k-points, further k-points of its own for the field's response): 19 s on 16 vCPUs (AMD EPYC).", "pydefect, finite-size charge corrections, 12 runs: 2 to 4 s each on 4 vCPUs, summing to 37 s.", "Its runs, timed or not, include those on the perfect crystal, and any on an element, but not those behind its hull of competing phases."]}}